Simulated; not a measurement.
{"material": "amorphous SiO₂/largely crystalline HfO₂ with an oxide layer of Gd, at 10.9×10¹⁴ cations/cm²", "family": "thinner and thicker dipole layers between amorphous silica and largely crystalline hafnia", "design": {"dopant": "Gd", "codopant": null, "share": 50, "cations": 12}, "added_cations_1e14_per_cm2": {"Gd": 10.88}, "method": "Learned potentials made this structure. NEP89 quenched the two films, and PET-MAD relaxed them, and then, with every mass set to 25 u, melted the middle of the stack at 5000 K, held it at 3200 K for 4.5 ps, cooled it to 1400 K in 9 ps and then to 100 K, and relaxed it. r²SCAN in VASP at 420 eV (PAW, Γ point, dipole correction) then relaxed it for up to 12 steps, towards 0.12 eV/Å. Atoms tagged 0 stayed where the potentials put them, and those tagged 2 moved as one body. A threshold shift is the vacuum step of a blank, which is the same stack with a layer of HfO₂, less this stack's. The learned potential is poor for open 4f shells, so it melted Y in place of Gd, and only the DFT relaxation tells the two apart. There Gd is trivalent, with its 4f electrons held in the core, so their levels are left out of the gap. Our DFT code has no PAW file of Eu, Gd or Yb with 4f in the core, so VASP calculated these cells. The undoped ones are our DFT code's. The blank's layer has as many cations as this one. What HSE06 adds to the blank is taken from a blank with eight. No cell was tested for whether bonds still join the silica to the hafnia.", "check_against_measurements": "At this dose the method failed its check. With La, Al and Y, mean shifts from the blank were 0.37 V off, where predicting no shift gives 0.29, though the three came out in the measured order. From the stack with no layer, which wasn't the check's zero, they were 0.20 V off. The measured values were interpolated or scaled from other doses, and the other elements and quantities are unchecked at this one. Measured with Gd alone, in other stacks: about −0.35 V from a cap of unknown dose, though +0.11 V without the gate's silicon overlayer (Caraveo-Frescas et al., Applied Physics Letters, 2012).", "limits": "There is no silicon channel, gate metal or fixed charge, and the layer was put at the interface by hand. The potentials have no explicit long-range electrostatics. PET-MAD's energies favour large dipoles more than r²SCAN's do, so it probably exaggerates differences between layers. The slab's free faces can set its gap. The melt's height is fixed by an assumed volume for each oxide, which the added thickness mostly repeats.", "note": "This is one small glass. Its step scatters from glass to glass by 0.6 to 1.2 V, depending on the layer, so only the mean of many is a prediction. A state's shares are of its weight inside VASP's PAW spheres, and another division would give other shares.", "zero_of_the_shifts": "The blank only adds HfO₂ to HfO₂, which should shift nothing, yet its vacuum step lies 0.41 ± 0.05 V from that of the stack with no layer, for an unknown cause. So the zero of these shifts is unsure by about that much, and those from the blank were mostly more negative than the measured ones.", "threshold_shift_of_all_cells_V": {"mean": -0.701, "standard_error": 0.078, "cells": 128, "mean_from_the_stack_with_no_layer": -0.291}, "r2SCAN": {"vacuum_step_hafnia_less_silica_eV": -1.189, "slab_gap_eV": 4.002, "highest_filled_state_shares": {"O": 0.92, "Si": 0.0, "Hf": 0.05, "Gd": 0.04}, "lowest_empty_state_shares": {"O": 0.14, "Si": 0.0, "Hf": 0.86, "Gd": 0.0}, "threshold_shift_V": -0.15, "largest_force_left_eV_per_angstrom": 0.192, "dopants": {"Gd": {"effective_coordination_number": 5.4, "oxygen_bond_angstrom": 2.276, "share_of_its_oxygens_on_Si": 0.48, "share_of_its_oxygens_on_Hf": 0.55}}, "Si_O_Si_bridges": 39, "oxygens_on_one_Si": 18, "O_O_bonds": 0}, "structure_from_the_learned_potentials": {"cell_angstrom": [10.5, 10.5, 31.0], "elements": "O O O O O O O O O O Si O O Si O Si O Si Si Si O O Si O Si Si O O O O O O O O O Si Si Si Si O O O O Si Si Si Si O O O O O O Si O Si Si Si O Si Si O O O Si O O O O O O O Hf O O Hf O O O Hf Hf O Hf O Hf Hf Hf Hf O Hf O O Hf O O O Hf Hf Hf O O O O O O O O O O O O Hf Hf O Hf Hf O O O Hf O O Hf O O O O O Hf O O O O O O Hf O O Hf O O O O Hf Gd Gd Gd O Gd O O O O Gd O O Gd O O O Gd Gd O Gd Gd O Gd O O O O Gd O O", "tags": "000000101001100110010111001110000001011111110011010100101011101010111111111211222211112211212122112222211112221211221211111121212122122122112222111111111111111111111111111111", "positions_angstrom": [[5.554, 1.892, 6.37], [6.562, 4.452, 5.862], [10.26, 9.547, 7.808], [0.335, 1.472, 8.926], [4.855, 10.169, 7.735], [3.696, 0.195, 5.394], [8.644, 7.149, 13.904], [0.95, 10.071, 5.481], [4.78, 7.637, 14.014], [6.982, 8.707, 7.836], [5.445, 3.518, 6.664], [7.587, 4.616, 13.684], [4.162, 0.698, 11.551], [2.313, 3.588, 6.298], [0.058, 5.784, 8.073], [4.281, 6.454, 9.778], [4.458, 5.171, 13.259], [0.138, 5.9, 6.459], [1.889, 1.726, 8.53], [4.899, 6.629, 12.758], [4.656, 7.613, 8.64], [2.753, 5.869, 9.348], [8.641, 1.529, 16.169], [8.068, 4.141, 10.06], [2.177, 0.62, 5.854], [10.296, 10.442, 9.136], [9.601, 3.503, 12.219], [1.621, 1.572, 12.068], [9.456, 1.066, 11.809], [8.821, 9.131, 5.777], [3.919, 3.954, 6.206], [5.776, 3.847, 8.254], [0.394, 7.495, 6.109], [2.238, 0.575, 7.462], [6.264, 9.827, 5.594], [5.582, 10.468, 11.458], [7.304, 8.705, 6.222], [3.078, 1.831, 11.318], [1.037, 5.958, 9.485], [9.122, 5.611, 17.256], [8.732, 10.441, 9.595], [8.976, 5.955, 11.708], [4.149, 6.987, 11.343], [4.245, 3.581, 13.321], [7.601, 5.665, 6.304], [6.919, 4.729, 9.058], [8.33, 0.043, 11.16], [0.153, 7.743, 17.152], [7.612, 5.646, 7.927], [5.707, 5.58, 9.882], [9.173, 5.46, 5.858], [0.505, 10.03, 13.233], [2.057, 3.175, 7.845], [10.387, 9.056, 6.265], [0.62, 10.02, 10.538], [5.102, 0.3, 6.25], [7.939, 5.993, 13.022], [5.566, 8.991, 8.6], [0.359, 4.64, 10.246], [0.459, 0.413, 11.925], [9.435, 4.51, 11.005], [7.103, 7.134, 5.767], [6.537, 6.728, 12.512], [1.957, 2.213, 5.432], [9.389, 7.031, 17.915], [1.336, 4.87, 5.948], [5.73, 9.534, 10.129], [8.405, 9.193, 12.016], [3.595, 3.236, 11.858], [0.701, 7.205, 10.423], [2.87, 1.766, 9.754], [6.954, 0.954, 11.338], [6.708, 5.55, 21.47], [9.041, 2.53, 17.383], [9.794, 6.809, 19.568], [1.31, 7.139, 24.074], [4.534, 7.713, 17.942], [8.462, 4.368, 21.695], [8.31, 5.774, 25.549], [10.061, 4.474, 25.178], [4.813, 1.89, 24.077], [4.813, 5.771, 25.546], [10.094, 5.552, 21.351], [8.242, 1.704, 21.924], [1.359, 2.77, 20.221], [9.903, 0.321, 21.517], [6.559, 9.723, 25.176], [6.563, 4.478, 25.177], [10.024, 4.119, 19.666], [6.523, 0.342, 21.386], [6.559, 8.25, 23.784], [1.18, 4.258, 21.648], [1.31, 1.888, 24.078], [1.217, 6.821, 21.879], [1.309, 8.579, 25.599], [8.308, 0.521, 25.553], [4.209, 8.173, 16.015], [8.303, 2.924, 20.245], [10.058, 9.725, 25.177], [3.061, 3.0, 23.792], [10.061, 3.0, 23.79], [8.307, 8.58, 25.596], [4.814, 3.331, 25.603], [4.42, 1.072, 17.518], [1.415, 2.658, 18.175], [3.232, 4.048, 20.134], [2.968, 6.698, 19.849], [4.807, 0.521, 25.548], [10.061, 8.25, 23.786], [3.06, 8.252, 23.786], [2.931, 1.413, 19.786], [8.31, 7.138, 24.071], [2.854, 5.56, 21.46], [4.94, 9.644, 21.73], [4.81, 7.139, 24.072], [3.062, 4.474, 25.179], [1.339, 1.346, 21.889], [1.311, 5.77, 25.547], [4.864, 1.704, 21.806], [8.236, 8.253, 20.3], [10.151, 9.229, 20.405], [2.841, 9.529, 16.075], [3.257, 0.324, 21.499], [2.762, 9.262, 20.47], [8.311, 3.331, 25.603], [10.016, 1.671, 20.084], [10.058, 5.722, 23.591], [6.873, 1.517, 19.655], [8.311, 1.888, 24.078], [6.461, 4.034, 20.208], [1.31, 3.328, 25.606], [3.053, 0.473, 23.592], [8.429, 6.898, 21.917], [3.06, 5.723, 23.592], [10.056, 0.472, 23.593], [2.366, 0.884, 17.568], [4.81, 8.579, 25.6], [6.558, 0.473, 23.592], [10.443, 4.018, 17.554], [4.775, 6.42, 21.866], [1.307, 0.52, 25.551], [6.562, 5.723, 23.589], [6.563, 3.001, 23.789], [3.059, 9.726, 25.177], [4.749, 8.094, 20.129], [1.132, 6.219, 15.718], [0.943, 2.583, 14.307], [3.24, 6.406, 15.995], [4.87, 2.639, 19.392], [5.593, 2.753, 13.674], [5.751, 9.84, 12.874], [0.833, 7.728, 14.285], [1.371, 1.198, 15.823], [10.347, 7.9, 12.364], [9.207, 1.97, 14.7], [1.221, 9.974, 18.098], [7.82, 2.597, 13.129], [9.005, 10.45, 16.439], [8.152, 9.682, 21.779], [3.209, 3.133, 14.492], [0.613, 9.548, 15.681], [5.039, 2.447, 15.948], [6.615, 9.481, 19.727], [3.552, 5.565, 18.005], [6.938, 8.601, 13.973], [6.997, 1.477, 16.136], [7.003, 10.037, 17.568], [6.687, 6.894, 20.069], [4.815, 3.838, 17.538], [0.434, 4.166, 15.564], [1.398, 5.422, 17.837], [1.273, 8.215, 19.34], [8.263, 8.182, 18.145], [6.113, 9.013, 15.941]]}, "structure_after_r2SCAN": {"cell_angstrom": [10.5, 10.5, 31.0], "elements": "O O O O O O O O O O Si O O Si O Si O Si Si Si O O Si O Si Si O O O O O O O O O Si Si Si Si O O O O Si Si Si Si O O O O O O Si O Si Si Si O Si Si O O O Si O O O O O O O Hf O O Hf O O O Hf Hf O Hf O Hf Hf Hf Hf O Hf O O Hf O O O Hf Hf Hf O O O O O O O O O O O O Hf Hf O Hf Hf O O O Hf O O Hf O O O O O Hf O O O O O O Hf O O Hf O O O O Hf Gd Gd Gd O Gd O O O O Gd O O Gd O O O Gd Gd O Gd Gd O Gd O O O O Gd O O", "tags": "000000101001100110010111001110000001011111110011010100101011101010111111111211222211112211212122112222211112221211221211111121212122122122112222111111111111111111111111111111", "positions_angstrom": [[5.554, 1.892, 6.37], [6.562, 4.452, 5.862], [10.26, 9.547, 7.808], [0.335, 1.472, 8.926], [4.855, 10.169, 7.735], [3.696, 0.195, 5.394], [8.669, 7.003, 13.888], [0.95, 10.071, 5.481], [4.728, 7.457, 13.951], [6.982, 8.707, 7.836], [5.445, 3.518, 6.664], [7.612, 4.498, 13.679], [4.228, 0.6, 11.536], [2.313, 3.588, 6.298], [0.058, 5.784, 8.073], [4.285, 6.421, 9.741], [4.521, 5.0, 13.185], [0.138, 5.9, 6.459], [1.889, 1.726, 8.53], [4.92, 6.476, 12.696], [4.656, 7.613, 8.64], [2.78, 5.809, 9.292], [8.549, 0.989, 16.038], [8.079, 4.079, 9.988], [2.177, 0.62, 5.854], [10.296, 10.442, 9.136], [9.568, 3.337, 12.11], [1.699, 1.393, 11.984], [9.565, 0.884, 11.841], [8.821, 9.131, 5.777], [3.919, 3.954, 6.206], [5.776, 3.847, 8.254], [0.394, 7.495, 6.109], [2.238, 0.575, 7.462], [6.264, 9.827, 5.594], [5.645, 10.368, 11.503], [7.304, 8.705, 6.222], [3.146, 1.717, 11.256], [1.068, 5.868, 9.451], [9.039, 4.921, 17.136], [8.745, 10.423, 9.612], [8.986, 5.816, 11.676], [4.15, 6.899, 11.318], [4.265, 3.421, 13.26], [7.601, 5.665, 6.304], [6.919, 4.729, 9.058], [8.382, -0.063, 11.187], [0.033, 7.11, 16.968], [7.612, 5.646, 7.927], [5.726, 5.576, 9.876], [9.173, 5.46, 5.858], [0.652, 9.837, 13.176], [2.057, 3.175, 7.845], [10.387, 9.056, 6.265], [0.681, 9.906, 10.44], [5.102, 0.3, 6.25], [7.953, 5.866, 12.992], [5.566, 8.991, 8.6], [0.383, 4.537, 10.195], [0.558, 0.214, 11.858], [9.445, 4.387, 10.934], [7.103, 7.134, 5.767], [6.559, 6.609, 12.484], [1.957, 2.213, 5.432], [9.3, 6.358, 17.762], [1.336, 4.87, 5.948], [5.774, 9.473, 10.145], [8.428, 9.065, 11.998], [3.651, 3.137, 11.762], [0.751, 7.1, 10.402], [2.935, 1.667, 9.698], [7.018, 0.855, 11.391], [6.708, 4.749, 21.309], [8.978, 1.884, 17.325], [9.738, 6.079, 19.407], [1.284, 6.276, 23.909], [4.474, 6.964, 17.82], [8.453, 3.573, 21.528], [8.284, 4.911, 25.385], [10.034, 3.611, 25.014], [4.786, 1.027, 23.912], [4.786, 4.908, 25.381], [10.069, 4.774, 21.202], [8.212, 0.914, 21.76], [1.324, 2.018, 20.085], [9.876, -0.449, 21.365], [6.532, 8.86, 25.011], [6.537, 3.615, 25.012], [10.018, 3.391, 19.534], [6.5, -0.45, 21.259], [6.532, 7.387, 23.619], [1.142, 3.474, 21.504], [1.283, 1.025, 23.913], [1.184, 6.018, 21.741], [1.283, 7.716, 25.434], [8.282, -0.342, 25.388], [4.17, 7.588, 15.957], [8.306, 2.157, 20.073], [10.032, 8.862, 25.012], [3.035, 2.137, 23.627], [10.034, 2.137, 23.626], [8.281, 7.717, 25.431], [4.787, 2.468, 25.438], [4.482, 0.333, 17.476], [1.405, 2.014, 18.055], [3.199, 3.261, 20.024], [2.922, 5.913, 19.718], [4.78, -0.342, 25.384], [10.034, 7.387, 23.622], [3.034, 7.388, 23.622], [2.877, 0.663, 19.648], [8.283, 6.275, 23.906], [2.823, 4.765, 21.305], [4.891, 8.876, 21.616], [4.783, 6.276, 23.907], [3.035, 3.611, 25.014], [1.313, 0.549, 21.747], [1.285, 4.907, 25.382], [4.839, 0.905, 21.65], [8.216, 7.484, 20.181], [10.141, 8.451, 20.302], [2.808, 8.916, 16.178], [3.229, -0.452, 21.347], [2.753, 8.539, 20.246], [8.285, 2.468, 25.438], [10.004, 0.919, 19.944], [10.031, 4.859, 23.426], [6.896, 0.727, 19.491], [8.284, 1.025, 23.914], [6.481, 3.259, 20.029], [1.283, 2.465, 25.441], [3.026, -0.39, 23.427], [8.41, 6.092, 21.772], [3.034, 4.86, 23.427], [10.03, -0.391, 23.428], [2.405, 0.152, 17.549], [4.783, 7.716, 25.435], [6.531, -0.39, 23.427], [10.42, 3.397, 17.446], [4.76, 5.588, 21.714], [1.281, -0.343, 25.386], [6.536, 4.86, 23.424], [6.537, 2.138, 23.624], [3.032, 8.863, 25.012], [4.73, 7.296, 20.012], [1.074, 5.663, 15.497], [1.0, 1.992, 14.26], [3.199, 5.818, 15.801], [4.863, 1.895, 19.232], [5.585, 2.55, 13.615], [5.791, 9.789, 12.954], [0.922, 7.352, 14.159], [1.602, 0.646, 15.76], [10.366, 7.719, 12.305], [9.201, 1.501, 14.642], [1.074, 9.365, 17.991], [7.845, 2.453, 13.162], [8.877, 9.885, 16.208], [8.134, 8.903, 21.643], [3.164, 2.877, 14.336], [0.557, 9.028, 15.628], [4.852, 1.724, 15.716], [6.574, 8.706, 19.66], [3.506, 4.862, 17.793], [6.961, 8.468, 14.059], [6.917, 0.98, 15.922], [6.944, 9.53, 17.599], [6.702, 6.1, 19.928], [4.713, 3.072, 17.344], [0.386, 3.575, 15.479], [1.316, 4.846, 17.669], [1.233, 7.456, 19.136], [8.211, 7.533, 18.048], [5.998, 8.508, 15.998]]}, "run_times": ["melt and quench of 2 cells with the learned potential PET-MAD, 64 runs (174 atoms): 2,160 to 6,438 s each on 4 vCPUs (AMD EPYC, Intel Xeon).", "r²SCAN relaxation in VASP, 128 runs (174 atoms): 1,332 to 7,507 s each on 16 vCPUs (AMD EPYC, Intel Xeon).", "HSE06 single point in VASP, 4 runs (174 atoms): 1,498 to 1,744 s each on 16 vCPUs (AMD EPYC)."]}